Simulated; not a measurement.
{"material": "amorphous Er₀.₅Si₀.₅O₁.₀₇N₀.₄₆ on GaN", "family": "amorphous insulators on GaN and silicon carbide", "design": {"channel": "GaN", "host": "Si", "guest": "Er", "share": 0.5, "nitrogen": 0.3}, "what": "one periodic stack of amorphous Er₀.₅Si₀.₅O₁.₀₇N₀.₄₆ and GaN(0001), with two interfaces", "formula": "Er23Ga120H18N143O55Si23", "method": "Quenched from the melt with the learned potential PET-MAD, and partly relaxed in r²SCAN (our DFT code) with the channel's inner planes held. The barriers use this stack's line-up, HSE06 edges for the channel, and dielectric-dependent PBE0 edges for the vibrating glass. The channel is two mirrored halves, whose backs are capped with hydrogen and face each other across a gap.", "check_against_measurements": {"summary": "Barriers for holes were compared with 18 photoemission values from three groups, mostly of simple oxides on GaN. A change of insulator within one group's values was 0.63 eV off, against 1.03 eV for predicting no change, but among the metal oxides alone it was hardly better than predicting no change. Barriers for electrons failed the same check (1.6 eV off, no better than no change), and oxynitrides, the interface's own dipole and the other properties are unchecked.", "properties": {"barrier for holes": {"bar": "missed, with an error in a change of 0.63 eV, where 0.5 was allowed and predicting no change gives 1.03", "least_change_taken_as_resolved": "0.65 eV"}}, "failed": {"barrier for electrons": "an error in a change of 1.63 eV, against a bar of 0.50 and 1.60 for predicting no change"}}, "known_limit": "Against 12 measured cases on GaN and SiC, ten of this method's conduction edges were within about 0.8 eV, as often high as low. MgO's was about 3 eV too low, and that of an oxide of Al and Ti 1.5 eV too high. So a change in the barrier for electrons between insulators was no better than predicting none. Where our DFT code holds a lanthanide's 4f shell in the core, it uses pslibrary's PAW files with an added f projector. That projector was set by agreement with VASP, so a repeat in VASP isn't wholly independent.", "caveats": ["The learned potential treated Er as Y. DFT has Er with its 4f shell in the core, so the edges leave out any 4f levels.", "By our own rule, a cell is partly crystallised if its cations' strongest Bragg peak is over half a perfect crystal's. Glassy ones have 0.15 to 0.4 of it, and some lie between.", "The hybrid's gaps of these glasses can miss those of real films by about 2 eV either way. Silica's is 9.9 eV against a measured 8.9 (Afanas'ev and Stesmans, 2000), and MgO's barriers on GaN are 2.3 eV for holes and 0.1 for electrons, against a measured 1.2 and 2.8 (Supardan and colleagues, 2019)."], "against_photoemission": "This very pair wasn't compared. In the check's SiO₂ on GaN, the barrier for holes is within 0.1 eV of the median of 2 series of measurements (whose values span 1.2 eV). Nitrogen moves the valence edge, and this design may miss by another amount.", "quench_ps": 13.8, "partly_crystallised": false, "strongest_bragg_peak_of_the_cations": 0.226, "barriers_ev": {"electrons": 1.935, "holes": 0.412}, "r2scan_gap_at_one_k_point_ev": 1.213, "largest_force_left_ev_angstrom": 0.082, "structure_from_learned_potential": {"lattice_angstrom": [[9.567, 5.524, 0.0], [-9.567, 5.524, 0.0], [0.0, 0.0, 46.785]], "sites_fractional": [["Ga", 0.9961, 0.4902, 0.603], ["Ga", 0.1647, 0.8259, 0.6013], ["Ga", 0.0002, 0.9966, 0.5964], ["Ga", 0.1658, 0.3327, 0.5977], ["Ga", 0.3322, 0.6597, 0.603], ["Ga", 0.3293, 0.1616, 0.5968], ["Ga", 0.5014, 0.4924, 0.5992], ["Ga", 0.6655, 0.829, 0.6006], ["Ga", 0.4966, 0.9975, 0.6026], ["Ga", 0.6712, 0.3299, 0.5973], ["Ga", 0.8346, 0.6645, 0.5987], ["Ga", 0.8298, 0.1591, 0.5972], ["N", 0.165, 0.6573, 0.588], ["N", 0.3308, 0.9942, 0.5869], ["N", 0.1651, 0.1654, 0.5843], ["N", 0.3355, 0.4972, 0.5863], ["N", 0.4976, 0.8295, 0.5884], ["N", 0.4995, 0.3263, 0.5852], ["N", 0.6657, 0.6639, 0.5863], ["N", 0.8307, 0.9925, 0.5856], ["N", 0.6613, 0.1561, 0.5848], ["N", 0.838, 0.5003, 0.5854], ["N", 0.003, 0.8316, 0.5853], ["N", 0.9975, 0.3287, 0.5857], ["Ga", 0.1663, 0.6646, 0.5456], ["Ga", 0.3333, 0.9982, 0.5446], ["Ga", 0.1667, 0.167, 0.543], ["Ga", 0.3341, 0.5008, 0.5444], ["Ga", 0.4992, 0.8329, 0.5455], ["Ga", 0.5003, 0.3329, 0.5436], ["Ga", 0.6667, 0.6667, 0.5444], ["Ga", 0.8323, 0.9987, 0.5437], ["Ga", 0.6649, 0.1644, 0.5438], ["Ga", 0.8351, 0.5005, 0.5441], ["Ga", 0.001, 0.8326, 0.5439], ["Ga", 0.9996, 0.3339, 0.5441], ["N", 0.0, 0.5, 0.5305], ["N", 0.1667, 0.8333, 0.5305], ["N", 0.0, 0.0, 0.5305], ["N", 0.1667, 0.3333, 0.5305], ["N", 0.3333, 0.6667, 0.5305], ["N", 0.3333, 0.1667, 0.5305], ["N", 0.5, 0.5, 0.5305], ["N", 0.6667, 0.8333, 0.5305], ["N", 0.5, 0.0, 0.5305], ["N", 0.6667, 0.3333, 0.5305], ["N", 0.8333, 0.6667, 0.5305], ["N", 0.8333, 0.1667, 0.5305], ["Ga", 0.0, 0.5, 0.4887], ["Ga", 0.1667, 0.8333, 0.4887], ["Ga", 0.0, 0.0, 0.4887], ["Ga", 0.1667, 0.3333, 0.4887], ["Ga", 0.3333, 0.6667, 0.4887], ["Ga", 0.3333, 0.1667, 0.4887], ["Ga", 0.5, 0.5, 0.4887], ["Ga", 0.6667, 0.8333, 0.4887], ["Ga", 0.5, 0.0, 0.4887], ["Ga", 0.6667, 0.3333, 0.4887], ["Ga", 0.8333, 0.6667, 0.4887], ["Ga", 0.8333, 0.1667, 0.4887], ["N", 0.1667, 0.6667, 0.475], ["N", 0.3333, 1.0, 0.475], ["N", 0.1667, 0.1667, 0.475], ["N", 0.3333, 0.5, 0.475], ["N", 0.5, 0.8333, 0.475], ["N", 0.5, 0.3333, 0.475], ["N", 0.6667, 0.6667, 0.475], ["N", 0.8333, 1.0, 0.475], ["N", 0.6667, 0.1667, 0.475], ["N", 0.8333, 0.5, 0.475], ["N", 0.0, 0.8333, 0.475], ["N", 1.0, 0.3333, 0.475], ["Ga", 0.1667, 0.6667, 0.4332], ["Ga", 0.3333, 1.0, 0.4332], ["Ga", 0.1667, 0.1667, 0.4332], ["Ga", 0.3333, 0.5, 0.4332], ["Ga", 0.5, 0.8333, 0.4332], ["Ga", 0.5, 0.3333, 0.4332], ["Ga", 0.6667, 0.6667, 0.4332], ["Ga", 0.8333, 1.0, 0.4332], ["Ga", 0.6667, 0.1667, 0.4332], ["Ga", 0.8333, 0.5, 0.4332], ["Ga", 0.0, 0.8333, 0.4332], ["Ga", 1.0, 0.3333, 0.4332], ["N", 0.0, 0.5, 0.4195], ["N", 0.1667, 0.8333, 0.4195], ["N", 0.0, 0.0, 0.4195], ["N", 0.1667, 0.3333, 0.4195], ["N", 0.3333, 0.6667, 0.4195], ["N", 0.3333, 0.1667, 0.4195], ["N", 0.5, 0.5, 0.4195], ["N", 0.6667, 0.8333, 0.4195], ["N", 0.5, 0.0, 0.4195], ["N", 0.6667, 0.3333, 0.4195], ["N", 0.8333, 0.6667, 0.4195], ["N", 0.8333, 0.1667, 0.4195], ["Ga", 0.0, 0.5, 0.3777], ["Ga", 0.1667, 0.8333, 0.3777], ["Ga", 0.0, 0.0, 0.3777], ["Ga", 0.1667, 0.3333, 0.3777], ["Ga", 0.3333, 0.6667, 0.3777], ["Ga", 0.3333, 0.1667, 0.3777], ["Ga", 0.5, 0.5, 0.3777], ["Ga", 0.6667, 0.8333, 0.3777], ["Ga", 0.5, 0.0, 0.3777], ["Ga", 0.6667, 0.3333, 0.3777], ["Ga", 0.8333, 0.6667, 0.3777], ["Ga", 0.8333, 0.1667, 0.3777], ["N", 0.1667, 0.6667, 0.364], ["N", 0.3333, 1.0, 0.364], ["N", 0.1667, 0.1667, 0.364], ["N", 0.3333, 0.5, 0.364], ["N", 0.5, 0.8333, 0.364], ["N", 0.5, 0.3333, 0.364], ["N", 0.6667, 0.6667, 0.364], ["N", 0.8333, 1.0, 0.364], ["N", 0.6667, 0.1667, 0.364], ["N", 0.8333, 0.5, 0.364], ["N", 0.0, 0.8333, 0.364], ["N", 1.0, 0.3333, 0.364], ["H", 0.3333, 1.0, 0.3422], ["H", 0.1667, 0.1667, 0.3422], ["H", 0.3333, 0.5, 0.3422], ["H", 0.5, 0.8333, 0.3422], ["H", 0.6667, 0.6667, 0.3422], ["H", 0.6667, 0.1667, 0.3422], ["H", 0.8333, 0.5, 0.3422], ["H", 0.0, 0.8333, 0.3422], ["H", 1.0, 0.3333, 0.3422], ["Ga", 0.9922, 0.498, 0.0007], ["Ga", 0.1733, 0.8234, 0.9984], ["Ga", 0.0039, 0.003, 0.0066], ["Ga", 0.1639, 0.3428, 0.9978], ["Ga", 0.3259, 0.6912, 0.9996], ["Ga", 0.3409, 0.1776, 0.9984], ["Ga", 0.503, 0.507, 0.9987], ["Ga", 0.6682, 0.8281, 0.9994], ["Ga", 0.5031, 0.0074, 0.002], ["Ga", 0.6654, 0.3393, 0.9988], ["Ga", 0.837, 0.6665, 0.0004], ["Ga", 0.8313, 0.168, 0.002], ["N", 0.1547, 0.6582, 0.017], ["N", 0.3311, 0.0034, 0.0133], ["N", 0.1687, 0.1759, 0.0118], ["N", 0.3341, 0.5126, 0.0096], ["N", 0.5053, 0.8378, 0.0135], ["N", 0.5003, 0.3422, 0.0144], ["N", 0.6699, 0.6672, 0.0137], ["N", 0.8323, 0.9983, 0.0133], ["N", 0.6693, 0.1746, 0.0145], ["N", 0.8305, 0.5002, 0.0155], ["N", 0.0082, 0.8369, 0.0125], ["N", 0.9986, 0.3328, 0.0145], ["Ga", 0.1649, 0.6652, 0.057], ["Ga", 0.3323, 0.0004, 0.055], ["Ga", 0.1696, 0.1702, 0.0555], ["Ga", 0.3338, 0.5022, 0.0541], ["Ga", 0.5005, 0.8335, 0.0555], ["Ga", 0.501, 0.3348, 0.0554], ["Ga", 0.6669, 0.6658, 0.0554], ["Ga", 0.8315, 0.9995, 0.0562], ["Ga", 0.667, 0.1689, 0.0559], ["Ga", 0.8329, 0.4991, 0.0559], ["Ga", 0.0015, 0.8315, 0.0556], ["Ga", 0.0005, 0.3343, 0.0557], ["N", 0.0, 0.5, 0.0692], ["N", 0.1667, 0.8333, 0.0692], ["N", 0.0, 0.0, 0.0692], ["N", 0.1667, 0.3333, 0.0692], ["N", 0.3333, 0.6667, 0.0692], ["N", 0.3333, 0.1667, 0.0692], ["N", 0.5, 0.5, 0.0692], ["N", 0.6667, 0.8333, 0.0692], ["N", 0.5, 0.0, 0.0692], ["N", 0.6667, 0.3333, 0.0692], ["N", 0.8333, 0.6667, 0.0692], ["N", 0.8333, 0.1667, 0.0692], ["Ga", 0.0, 0.5, 0.111], ["Ga", 0.1667, 0.8333, 0.111], ["Ga", 0.0, 0.0, 0.111], ["Ga", 0.1667, 0.3333, 0.111], ["Ga", 0.3333, 0.6667, 0.111], ["Ga", 0.3333, 0.1667, 0.111], ["Ga", 0.5, 0.5, 0.111], ["Ga", 0.6667, 0.8333, 0.111], ["Ga", 0.5, 0.0, 0.111], ["Ga", 0.6667, 0.3333, 0.111], ["Ga", 0.8333, 0.6667, 0.111], ["Ga", 0.8333, 0.1667, 0.111], ["N", 0.1667, 0.6667, 0.1247], ["N", 0.3333, 1.0, 0.1247], ["N", 0.1667, 0.1667, 0.1247], ["N", 0.3333, 0.5, 0.1247], ["N", 0.5, 0.8333, 0.1247], ["N", 0.5, 0.3333, 0.1247], ["N", 0.6667, 0.6667, 0.1247], ["N", 0.8333, 1.0, 0.1247], ["N", 0.6667, 0.1667, 0.1247], ["N", 0.8333, 0.5, 0.1247], ["N", 0.0, 0.8333, 0.1247], ["N", 1.0, 0.3333, 0.1247], ["Ga", 0.1667, 0.6667, 0.1665], ["Ga", 0.3333, 1.0, 0.1665], ["Ga", 0.1667, 0.1667, 0.1665], ["Ga", 0.3333, 0.5, 0.1665], ["Ga", 0.5, 0.8333, 0.1665], ["Ga", 0.5, 0.3333, 0.1665], ["Ga", 0.6667, 0.6667, 0.1665], ["Ga", 0.8333, 1.0, 0.1665], ["Ga", 0.6667, 0.1667, 0.1665], ["Ga", 0.8333, 0.5, 0.1665], ["Ga", 0.0, 0.8333, 0.1665], ["Ga", 1.0, 0.3333, 0.1665], ["N", 0.0, 0.5, 0.1802], ["N", 0.1667, 0.8333, 0.1802], ["N", 0.0, 0.0, 0.1802], ["N", 0.1667, 0.3333, 0.1802], ["N", 0.3333, 0.6667, 0.1802], ["N", 0.3333, 0.1667, 0.1802], ["N", 0.5, 0.5, 0.1802], ["N", 0.6667, 0.8333, 0.1802], ["N", 0.5, 0.0, 0.1802], ["N", 0.6667, 0.3333, 0.1802], ["N", 0.8333, 0.6667, 0.1802], ["N", 0.8333, 0.1667, 0.1802], ["Ga", 0.0, 0.5, 0.2221], ["Ga", 0.1667, 0.8333, 0.2221], ["Ga", 0.0, 0.0, 0.2221], ["Ga", 0.1667, 0.3333, 0.2221], ["Ga", 0.3333, 0.6667, 0.2221], ["Ga", 0.3333, 0.1667, 0.2221], ["Ga", 0.5, 0.5, 0.2221], ["Ga", 0.6667, 0.8333, 0.2221], ["Ga", 0.5, 0.0, 0.2221], ["Ga", 0.6667, 0.3333, 0.2221], ["Ga", 0.8333, 0.6667, 0.2221], ["Ga", 0.8333, 0.1667, 0.2221], ["N", 0.1667, 0.6667, 0.2357], ["N", 0.3333, 1.0, 0.2357], ["N", 0.1667, 0.1667, 0.2357], ["N", 0.3333, 0.5, 0.2357], ["N", 0.5, 0.8333, 0.2357], ["N", 0.5, 0.3333, 0.2357], ["N", 0.6667, 0.6667, 0.2357], ["N", 0.8333, 1.0, 0.2357], ["N", 0.6667, 0.1667, 0.2357], ["N", 0.8333, 0.5, 0.2357], ["N", 0.0, 0.8333, 0.2357], ["N", 1.0, 0.3333, 0.2357], ["H", 0.3333, 1.0, 0.2575], ["H", 0.1667, 0.1667, 0.2575], ["H", 0.3333, 0.5, 0.2575], ["H", 0.5, 0.8333, 0.2575], ["H", 0.6667, 0.6667, 0.2575], ["H", 0.6667, 0.1667, 0.2575], ["H", 0.8333, 0.5, 0.2575], ["H", 0.0, 0.8333, 0.2575], ["H", 1.0, 0.3333, 0.2575], ["O", 0.7938, 0.5729, 0.7456], ["N", 0.6885, 0.6741, 0.9052], ["N", 0.6897, 0.3197, 0.636], ["O", 0.8746, 0.4871, 0.7033], ["Si", 0.9637, 0.0473, 0.8099], ["O", 0.4228, 0.4821, 0.7997], ["Si", 0.1586, 0.1681, 0.6477], ["Er", 0.2933, 0.9132, 0.6773], ["O", 0.3732, 0.7892, 0.8032], ["O", 0.6932, 0.4743, 0.866], ["O", 0.8716, 0.6606, 0.9627], ["O", 0.6765, 0.8357, 0.6421], ["O", 0.8449, 0.5382, 0.9138], ["O", 0.3448, 0.4702, 0.6915], ["Si", 0.5256, 0.1322, 0.7974], ["O", 0.6349, 0.081, 0.8043], ["Er", 0.5192, 0.298, 0.6591], ["Si", 0.9431, 0.634, 0.7671], ["N", 0.9754, 0.4481, 0.6448], ["O", 0.018, 0.0274, 0.637], ["O", 0.5296, 0.0299, 0.9638], ["O", 0.7885, 0.2733, 0.7408], ["O", 0.1702, 0.7851, 0.8372], ["Er", 0.2231, 0.5801, 0.7856], ["Si", 0.5189, 0.3562, 0.8753], ["O", 0.4646, 0.1153, 0.7651], ["O", 0.4713, 0.1851, 0.8647], ["Si", 0.9633, 0.3239, 0.9489], ["Er", 0.9652, 0.2555, 0.7605], ["Si", 0.8652, 0.3333, 0.7096], ["O", 0.7935, 0.6676, 0.6941], ["N", 0.0793, 0.6157, 0.7557], ["O", 0.1516, 0.1705, 0.6829], ["Si", 0.1975, 0.7163, 0.7287], ["O", 0.4804, 0.9885, 0.6432], ["O", 0.6893, 0.8108, 0.9596], ["Si", 0.7481, 0.5238, 0.7113], ["N", 0.9566, 0.3441, 0.8577], ["O", 0.3384, 0.6297, 0.6422], ["Er", 0.2545, 0.1602, 0.8407], ["Si", 0.0689, 0.3524, 0.8303], ["O", 0.1017, 0.2577, 0.8875], ["N", 0.2362, 0.9553, 0.8836], ["N", 0.5899, 0.3897, 0.7061], ["N", 0.479, 0.721, 0.9255], ["O", 0.0619, 0.9702, 0.8147], ["N", 0.3725, 0.2044, 0.9594], ["O", 0.9123, 0.9784, 0.7077], ["Er", 0.2531, 0.6067, 0.9375], ["N", 0.4476, 0.9109, 0.8571], ["O", 0.1634, 0.5355, 0.8971], ["O", 0.348, 0.7115, 0.7389], ["N", 0.8624, 0.562, 0.799], ["Si", 0.3927, 0.5054, 0.8346], ["N", 0.2601, 0.7783, 0.9662], ["Er", 0.5508, 0.7759, 0.88], ["O", 0.6114, 0.8761, 0.753], ["Si", 0.3431, 0.8698, 0.8287], ["Si", 0.1091, 0.8148, 0.8672], ["N", 0.4115, 0.3836, 0.853], ["O", 0.857, 0.6947, 0.6373], ["Si", 0.078, 0.0305, 0.7046], ["Si", 0.8315, 0.5104, 0.9482], ["O", 0.1993, 0.3772, 0.7665], ["O", 0.4916, 0.0293, 0.9086], ["O", 0.933, 0.3036, 0.9147], ["Er", 0.5624, 0.1676, 0.7229], ["O", 0.1662, 0.0979, 0.7337], ["Si", 0.3193, 0.3488, 0.779], ["O", 0.0807, 0.9061, 0.6868], ["O", 0.1599, 0.8074, 0.6401], ["N", 0.9364, 0.7253, 0.8694], ["N", 0.6688, 0.3814, 0.9594], ["O", 0.5238, 0.5209, 0.9565], ["N", 0.9027, 0.0437, 0.777], ["O", 0.8246, 0.9457, 0.8319], ["O", 0.1279, 0.3707, 0.9586], ["N", 0.7069, 0.7209, 0.789], ["O", 0.3928, 0.1348, 0.6934], ["Er", 0.8783, 0.7569, 0.8191], ["O", 0.2421, 0.8797, 0.7336], ["Er", 0.1671, 0.4783, 0.6735], ["Si", 0.5118, 0.3487, 0.9442], ["O", 0.5833, 0.7837, 0.7006], ["Er", 0.8091, 0.8477, 0.7498], ["Er", 0.8615, 0.8485, 0.6648], ["O", 0.5181, 0.4751, 0.6382], ["Er", 0.6208, 0.8633, 0.8024], ["N", 0.0587, 0.193, 0.8294], ["Er", 0.3466, 0.003, 0.9419], ["Er", 0.2113, 0.9909, 0.7693], ["Er", 0.9006, 0.1079, 0.8692], ["Er", 0.5052, 0.6241, 0.6648], ["O", 0.2742, 0.2015, 0.7937], ["N", 0.2324, 0.4895, 0.8304], ["N", 0.1745, 0.6775, 0.6936], ["Si", 0.7889, 0.6111, 0.8907], ["O", 0.9898, 0.3759, 0.8016], ["O", 0.8496, 0.1682, 0.9618], ["Si", 0.4197, 0.0221, 0.8779], ["N", 0.5032, 0.3524, 0.9096], ["O", 0.8145, 0.1542, 0.6371], ["Si", 0.6004, 0.674, 0.9355], ["Si", 0.8145, 0.2965, 0.6502], ["Er", 0.3526, 0.3059, 0.713], ["Er", 0.6449, 0.994, 0.6676], ["O", 0.4344, 0.3747, 0.755], ["O", 0.9888, 0.8027, 0.7681], ["Er", 0.6508, 0.9811, 0.9361], ["O", 0.299, 0.1645, 0.6377], ["N", 0.7548, 0.2247, 0.6846], ["Si", 0.0553, 0.3769, 0.8889], ["N", 0.9539, 0.4653, 0.9603], ["O", 0.5968, 0.296, 0.8074], ["O", 0.5003, 0.9515, 0.7076], ["O", 0.3638, 0.0208, 0.8136], ["O", 0.5138, 0.6692, 0.8391], ["Er", 0.9856, 0.6429, 0.6653], ["Si", 0.5067, 0.8252, 0.7259], ["Er", 0.6312, 0.4972, 0.7821], ["O", 0.0177, 0.3478, 0.7125], ["O", 0.162, 0.3101, 0.638], ["O", 0.7208, 0.9742, 0.8936], ["Er", 0.8077, 0.3892, 0.8286]]}, "structure_after_r2scan": {"lattice_angstrom": [[9.567, 5.524, 0.0], [-9.567, 5.524, 0.0], [0.0, 0.0, 46.785]], "sites_fractional": [["Ga", 0.9969, 0.4909, 0.6036], ["Ga", 0.1663, 0.8267, 0.6019], ["Ga", 0.0016, 0.9973, 0.5971], ["Ga", 0.1662, 0.3327, 0.5981], ["Ga", 0.3322, 0.6595, 0.603], ["Ga", 0.3308, 0.1628, 0.5973], ["Ga", 0.503, 0.4942, 0.5994], ["Ga", 0.6675, 0.8298, 0.6012], ["Ga", 0.4979, 0.9967, 0.6031], ["Ga", 0.6716, 0.33, 0.5979], ["Ga", 0.8368, 0.6656, 0.5995], ["Ga", 0.8305, 0.1598, 0.5976], ["N", 0.1655, 0.658, 0.5881], ["N", 0.3327, 0.9953, 0.5873], ["N", 0.1662, 0.1657, 0.5846], ["N", 0.336, 0.497, 0.5864], ["N", 0.4989, 0.8293, 0.5885], ["N", 0.5005, 0.3275, 0.5855], ["N", 0.668, 0.6652, 0.5865], ["N", 0.8323, 0.9935, 0.586], ["N", 0.6621, 0.1563, 0.585], ["N", 0.8386, 0.5008, 0.5858], ["N", 0.0049, 0.833, 0.5856], ["N", 0.9982, 0.3292, 0.5859], ["Ga", 0.1661, 0.6646, 0.5458], ["Ga", 0.3336, 0.9984, 0.5449], ["Ga", 0.1667, 0.167, 0.5433], ["Ga", 0.3341, 0.5006, 0.5446], ["Ga", 0.4995, 0.833, 0.5457], ["Ga", 0.5004, 0.333, 0.5439], ["Ga", 0.6673, 0.667, 0.5446], ["Ga", 0.8325, 0.9988, 0.544], ["Ga", 0.6649, 0.1644, 0.544], ["Ga", 0.8353, 0.5008, 0.5445], ["Ga", 0.0013, 0.8328, 0.5442], ["Ga", 0.9997, 0.3341, 0.5443], ["N", 0.0, 0.5, 0.5305], ["N", 0.1667, 0.8333, 0.5305], ["N", 0.0, 0.0, 0.5305], ["N", 0.1667, 0.3333, 0.5305], ["N", 0.3333, 0.6667, 0.5305], ["N", 0.3333, 0.1667, 0.5305], ["N", 0.5, 0.5, 0.5305], ["N", 0.6667, 0.8333, 0.5305], ["N", 0.5, 0.0, 0.5305], ["N", 0.6667, 0.3333, 0.5305], ["N", 0.8333, 0.6667, 0.5305], ["N", 0.8333, 0.1667, 0.5305], ["Ga", 0.0, 0.5, 0.4887], ["Ga", 0.1667, 0.8333, 0.4887], ["Ga", 0.0, 0.0, 0.4887], ["Ga", 0.1667, 0.3333, 0.4887], ["Ga", 0.3333, 0.6667, 0.4887], ["Ga", 0.3333, 0.1667, 0.4887], ["Ga", 0.5, 0.5, 0.4887], ["Ga", 0.6667, 0.8333, 0.4887], ["Ga", 0.5, 0.0, 0.4887], ["Ga", 0.6667, 0.3333, 0.4887], ["Ga", 0.8333, 0.6667, 0.4887], ["Ga", 0.8333, 0.1667, 0.4887], ["N", 0.1667, 0.6667, 0.475], ["N", 0.3333, 1.0, 0.475], ["N", 0.1667, 0.1667, 0.475], ["N", 0.3333, 0.5, 0.475], ["N", 0.5, 0.8333, 0.475], ["N", 0.5, 0.3333, 0.475], ["N", 0.6667, 0.6667, 0.475], ["N", 0.8333, 1.0, 0.475], ["N", 0.6667, 0.1667, 0.475], ["N", 0.8333, 0.5, 0.475], ["N", 0.0, 0.8333, 0.475], ["N", 1.0, 0.3333, 0.475], ["Ga", 0.1667, 0.6667, 0.4332], ["Ga", 0.3333, 1.0, 0.4332], ["Ga", 0.1667, 0.1667, 0.4332], ["Ga", 0.3333, 0.5, 0.4332], ["Ga", 0.5, 0.8333, 0.4332], ["Ga", 0.5, 0.3333, 0.4332], ["Ga", 0.6667, 0.6667, 0.4332], ["Ga", 0.8333, 1.0, 0.4332], ["Ga", 0.6667, 0.1667, 0.4332], ["Ga", 0.8333, 0.5, 0.4332], ["Ga", 0.0, 0.8333, 0.4332], ["Ga", 1.0, 0.3333, 0.4332], ["N", 0.0, 0.5, 0.4195], ["N", 0.1667, 0.8333, 0.4195], ["N", 0.0, 0.0, 0.4195], ["N", 0.1667, 0.3333, 0.4195], ["N", 0.3333, 0.6667, 0.4195], ["N", 0.3333, 0.1667, 0.4195], ["N", 0.5, 0.5, 0.4195], ["N", 0.6667, 0.8333, 0.4195], ["N", 0.5, 0.0, 0.4195], ["N", 0.6667, 0.3333, 0.4195], ["N", 0.8333, 0.6667, 0.4195], ["N", 0.8333, 0.1667, 0.4195], ["Ga", 0.0, 0.5, 0.3777], ["Ga", 0.1667, 0.8333, 0.3777], ["Ga", 0.0, 0.0, 0.3777], ["Ga", 0.1667, 0.3333, 0.3777], ["Ga", 0.3333, 0.6667, 0.3777], ["Ga", 0.3333, 0.1667, 0.3777], ["Ga", 0.5, 0.5, 0.3777], ["Ga", 0.6667, 0.8333, 0.3777], ["Ga", 0.5, 0.0, 0.3777], ["Ga", 0.6667, 0.3333, 0.3777], ["Ga", 0.8333, 0.6667, 0.3777], ["Ga", 0.8333, 0.1667, 0.3777], ["N", 0.1667, 0.6667, 0.364], ["N", 0.3333, 1.0, 0.364], ["N", 0.1667, 0.1667, 0.364], ["N", 0.3333, 0.5, 0.364], ["N", 0.5, 0.8333, 0.364], ["N", 0.5, 0.3333, 0.364], ["N", 0.6667, 0.6667, 0.364], ["N", 0.8333, 1.0, 0.364], ["N", 0.6667, 0.1667, 0.364], ["N", 0.8333, 0.5, 0.364], ["N", 0.0, 0.8333, 0.364], ["N", 1.0, 0.3333, 0.364], ["H", 0.3333, 1.0, 0.3422], ["H", 0.1667, 0.1667, 0.3422], ["H", 0.3333, 0.5, 0.3422], ["H", 0.5, 0.8333, 0.3422], ["H", 0.6667, 0.6667, 0.3422], ["H", 0.6667, 0.1667, 0.3422], ["H", 0.8333, 0.5, 0.3422], ["H", 0.0, 0.8333, 0.3422], ["H", 1.0, 0.3333, 0.3422], ["Ga", 0.9914, 0.4997, 0.0005], ["Ga", 0.174, 0.8239, 0.9976], ["Ga", 0.0033, 0.0041, 0.006], ["Ga", 0.1634, 0.3445, 0.9974], ["Ga", 0.3256, 0.6916, 0.9988], ["Ga", 0.3409, 0.1769, 0.9973], ["Ga", 0.5032, 0.5085, 0.9977], ["Ga", 0.6669, 0.8295, 0.9984], ["Ga", 0.5039, 0.0078, 0.0011], ["Ga", 0.6645, 0.3413, 0.9982], ["Ga", 0.8367, 0.6681, 0.0002], ["Ga", 0.8314, 0.1694, 0.0017], ["N", 0.1552, 0.6595, 0.0167], ["N", 0.3319, 0.0032, 0.0129], ["N", 0.1689, 0.177, 0.0114], ["N", 0.334, 0.5134, 0.0093], ["N", 0.5048, 0.8384, 0.0132], ["N", 0.4993, 0.3431, 0.0139], ["N", 0.6694, 0.669, 0.0133], ["N", 0.8316, 0.9992, 0.0131], ["N", 0.6691, 0.1761, 0.0141], ["N", 0.8296, 0.5016, 0.0153], ["N", 0.0081, 0.8381, 0.0123], ["N", 0.9985, 0.3344, 0.0143], ["Ga", 0.1649, 0.6654, 0.0567], ["Ga", 0.3325, 0.0003, 0.0546], ["Ga", 0.1699, 0.1706, 0.055], ["Ga", 0.3339, 0.5026, 0.0537], ["Ga", 0.5004, 0.8336, 0.0551], ["Ga", 0.5008, 0.3351, 0.0549], ["Ga", 0.6666, 0.6661, 0.055], ["Ga", 0.8311, 0.9994, 0.0559], ["Ga", 0.6667, 0.169, 0.0555], ["Ga", 0.8326, 0.4992, 0.0558], ["Ga", 0.0017, 0.8317, 0.0553], ["Ga", 0.0005, 0.3346, 0.0555], ["N", 0.0, 0.5, 0.0692], ["N", 0.1667, 0.8333, 0.0692], ["N", 0.0, 0.0, 0.0692], ["N", 0.1667, 0.3333, 0.0692], ["N", 0.3333, 0.6667, 0.0692], ["N", 0.3333, 0.1667, 0.0692], ["N", 0.5, 0.5, 0.0692], ["N", 0.6667, 0.8333, 0.0692], ["N", 0.5, 0.0, 0.0692], ["N", 0.6667, 0.3333, 0.0692], ["N", 0.8333, 0.6667, 0.0692], ["N", 0.8333, 0.1667, 0.0692], ["Ga", 0.0, 0.5, 0.111], ["Ga", 0.1667, 0.8333, 0.111], ["Ga", 0.0, 0.0, 0.111], ["Ga", 0.1667, 0.3333, 0.111], ["Ga", 0.3333, 0.6667, 0.111], ["Ga", 0.3333, 0.1667, 0.111], ["Ga", 0.5, 0.5, 0.111], ["Ga", 0.6667, 0.8333, 0.111], ["Ga", 0.5, 0.0, 0.111], ["Ga", 0.6667, 0.3333, 0.111], ["Ga", 0.8333, 0.6667, 0.111], ["Ga", 0.8333, 0.1667, 0.111], ["N", 0.1667, 0.6667, 0.1247], ["N", 0.3333, 1.0, 0.1247], ["N", 0.1667, 0.1667, 0.1247], ["N", 0.3333, 0.5, 0.1247], ["N", 0.5, 0.8333, 0.1247], ["N", 0.5, 0.3333, 0.1247], ["N", 0.6667, 0.6667, 0.1247], ["N", 0.8333, 1.0, 0.1247], ["N", 0.6667, 0.1667, 0.1247], ["N", 0.8333, 0.5, 0.1247], ["N", 0.0, 0.8333, 0.1247], ["N", 1.0, 0.3333, 0.1247], ["Ga", 0.1667, 0.6667, 0.1665], ["Ga", 0.3333, 1.0, 0.1665], ["Ga", 0.1667, 0.1667, 0.1665], ["Ga", 0.3333, 0.5, 0.1665], ["Ga", 0.5, 0.8333, 0.1665], ["Ga", 0.5, 0.3333, 0.1665], ["Ga", 0.6667, 0.6667, 0.1665], ["Ga", 0.8333, 1.0, 0.1665], ["Ga", 0.6667, 0.1667, 0.1665], ["Ga", 0.8333, 0.5, 0.1665], ["Ga", 0.0, 0.8333, 0.1665], ["Ga", 1.0, 0.3333, 0.1665], ["N", 0.0, 0.5, 0.1802], ["N", 0.1667, 0.8333, 0.1802], ["N", 0.0, 0.0, 0.1802], ["N", 0.1667, 0.3333, 0.1802], ["N", 0.3333, 0.6667, 0.1802], ["N", 0.3333, 0.1667, 0.1802], ["N", 0.5, 0.5, 0.1802], ["N", 0.6667, 0.8333, 0.1802], ["N", 0.5, 0.0, 0.1802], ["N", 0.6667, 0.3333, 0.1802], ["N", 0.8333, 0.6667, 0.1802], ["N", 0.8333, 0.1667, 0.1802], ["Ga", 0.0, 0.5, 0.2221], ["Ga", 0.1667, 0.8333, 0.2221], ["Ga", 0.0, 0.0, 0.2221], ["Ga", 0.1667, 0.3333, 0.2221], ["Ga", 0.3333, 0.6667, 0.2221], ["Ga", 0.3333, 0.1667, 0.2221], ["Ga", 0.5, 0.5, 0.2221], ["Ga", 0.6667, 0.8333, 0.2221], ["Ga", 0.5, 0.0, 0.2221], ["Ga", 0.6667, 0.3333, 0.2221], ["Ga", 0.8333, 0.6667, 0.2221], ["Ga", 0.8333, 0.1667, 0.2221], ["N", 0.1667, 0.6667, 0.2357], ["N", 0.3333, 1.0, 0.2357], ["N", 0.1667, 0.1667, 0.2357], ["N", 0.3333, 0.5, 0.2357], ["N", 0.5, 0.8333, 0.2357], ["N", 0.5, 0.3333, 0.2357], ["N", 0.6667, 0.6667, 0.2357], ["N", 0.8333, 1.0, 0.2357], ["N", 0.6667, 0.1667, 0.2357], ["N", 0.8333, 0.5, 0.2357], ["N", 0.0, 0.8333, 0.2357], ["N", 1.0, 0.3333, 0.2357], ["H", 0.3333, 1.0, 0.2575], ["H", 0.1667, 0.1667, 0.2575], ["H", 0.3333, 0.5, 0.2575], ["H", 0.5, 0.8333, 0.2575], ["H", 0.6667, 0.6667, 0.2575], ["H", 0.6667, 0.1667, 0.2575], ["H", 0.8333, 0.5, 0.2575], ["H", 0.0, 0.8333, 0.2575], ["H", 1.0, 0.3333, 0.2575], ["O", 0.7982, 0.5728, 0.746], ["N", 0.6888, 0.6786, 0.9043], ["N", 0.6871, 0.3182, 0.6367], ["O", 0.8808, 0.4884, 0.7032], ["Si", 0.9731, 0.0556, 0.809], ["O", 0.43, 0.494, 0.7988], ["Si", 0.1612, 0.1704, 0.6483], ["Er", 0.2988, 0.9162, 0.6776], ["O", 0.3731, 0.7886, 0.8032], ["O", 0.693, 0.4738, 0.8655], ["O", 0.8679, 0.6626, 0.9623], ["O", 0.6812, 0.8371, 0.6425], ["O", 0.8424, 0.5401, 0.9135], ["O", 0.3473, 0.4668, 0.6904], ["Si", 0.5334, 0.1331, 0.7958], ["O", 0.6315, 0.0681, 0.8017], ["Er", 0.5224, 0.3078, 0.6596], ["Si", 0.9508, 0.6392, 0.7671], ["N", 0.9764, 0.4516, 0.6451], ["O", 0.021, 0.0279, 0.6376], ["O", 0.5305, 0.0235, 0.9629], ["O", 0.7941, 0.2749, 0.7408], ["O", 0.1751, 0.7982, 0.8375], ["Er", 0.2272, 0.583, 0.7855], ["Si", 0.5164, 0.3565, 0.8745], ["O", 0.4711, 0.1231, 0.7636], ["O", 0.4608, 0.1807, 0.8645], ["Si", 0.9616, 0.3284, 0.9487], ["Er", 0.9731, 0.2649, 0.7607], ["Si", 0.8706, 0.3347, 0.7098], ["O", 0.8088, 0.6716, 0.6941], ["N", 0.0863, 0.6196, 0.7556], ["O", 0.1578, 0.1734, 0.6833], ["Si", 0.2052, 0.7203, 0.7287], ["O", 0.4833, 0.9826, 0.6437], ["O", 0.6857, 0.8165, 0.9585], ["Si", 0.7561, 0.527, 0.7114], ["N", 0.9557, 0.3436, 0.857], ["O", 0.336, 0.6268, 0.642], ["Er", 0.2664, 0.1655, 0.8364], ["Si", 0.0738, 0.3574, 0.8302], ["O", 0.0931, 0.2583, 0.8889], ["N", 0.2404, 0.9406, 0.8881], ["N", 0.5973, 0.3937, 0.7052], ["N", 0.4774, 0.7238, 0.9237], ["O", 0.0729, 0.9793, 0.8131], ["N", 0.3727, 0.1964, 0.9582], ["O", 0.9195, 0.9757, 0.708], ["Er", 0.255, 0.606, 0.9364], ["N", 0.4508, 0.9151, 0.8567], ["O", 0.1542, 0.5356, 0.8976], ["O", 0.3556, 0.7163, 0.7388], ["N", 0.8712, 0.5702, 0.7992], ["Si", 0.3966, 0.5117, 0.834], ["N", 0.2596, 0.7755, 0.9653], ["Er", 0.5551, 0.784, 0.8795], ["O", 0.6199, 0.8692, 0.7529], ["Si", 0.347, 0.8746, 0.8282], ["Si", 0.1123, 0.8135, 0.8689], ["N", 0.4144, 0.3853, 0.8509], ["O", 0.8662, 0.6996, 0.6378], ["Si", 0.0859, 0.032, 0.7046], ["Si", 0.8291, 0.5127, 0.9478], ["O", 0.2063, 0.3849, 0.7654], ["O", 0.5034, 0.0382, 0.9085], ["O", 0.9233, 0.3072, 0.9149], ["Er", 0.57, 0.173, 0.7221], ["O", 0.1788, 0.1017, 0.7331], ["Si", 0.3304, 0.3616, 0.7775], ["O", 0.0898, 0.9099, 0.6861], ["O", 0.1666, 0.8098, 0.6406], ["N", 0.9374, 0.7253, 0.8687], ["N", 0.6664, 0.382, 0.9588], ["O", 0.522, 0.525, 0.956], ["N", 0.9182, 0.0555, 0.7757], ["O", 0.8336, 0.9524, 0.8306], ["O", 0.1269, 0.3751, 0.9581], ["N", 0.7201, 0.7277, 0.7895], ["O", 0.4012, 0.14, 0.6927], ["Er", 0.894, 0.7673, 0.8186], ["O", 0.2488, 0.884, 0.7331], ["Er", 0.1691, 0.4797, 0.6743], ["Si", 0.5086, 0.3437, 0.943], ["O", 0.5839, 0.7863, 0.6991], ["Er", 0.8222, 0.8593, 0.7512], ["Er", 0.8642, 0.8477, 0.6655], ["O", 0.5239, 0.4838, 0.6383], ["Er", 0.6221, 0.8583, 0.8026], ["N", 0.0694, 0.2001, 0.8289], ["Er", 0.3488, 0.9957, 0.9406], ["Er", 0.2203, 0.9962, 0.768], ["Er", 0.9061, 0.1097, 0.8678], ["Er", 0.5015, 0.6271, 0.6646], ["O", 0.2883, 0.2129, 0.7915], ["N", 0.2364, 0.4957, 0.8299], ["N", 0.1829, 0.6818, 0.6934], ["Si", 0.7874, 0.613, 0.8902], ["O", 0.9958, 0.381, 0.8012], ["O", 0.8498, 0.171, 0.9616], ["Si", 0.4213, 0.0213, 0.8785], ["N", 0.4999, 0.3551, 0.9088], ["O", 0.8128, 0.1552, 0.6372], ["Si", 0.5984, 0.6771, 0.9345], ["Si", 0.8152, 0.2986, 0.6508], ["Er", 0.362, 0.3101, 0.7131], ["Er", 0.6486, 0.9956, 0.6681], ["O", 0.4486, 0.3938, 0.7537], ["O", 0.9978, 0.8084, 0.7673], ["Er", 0.6602, 0.9922, 0.9345], ["O", 0.304, 0.1721, 0.6378], ["N", 0.7594, 0.2256, 0.6849], ["Si", 0.0459, 0.3763, 0.8893], ["N", 0.9512, 0.4682, 0.9604], ["O", 0.6109, 0.2966, 0.8068], ["O", 0.5113, 0.9589, 0.7084], ["O", 0.3696, 0.0253, 0.8121], ["O", 0.5182, 0.676, 0.8391], ["Er", 0.994, 0.6489, 0.6665], ["Si", 0.5147, 0.8283, 0.7259], ["Er", 0.6409, 0.5069, 0.7826], ["O", 0.0243, 0.3517, 0.7121], ["O", 0.1604, 0.3101, 0.6383], ["O", 0.7266, 0.9796, 0.8922], ["Er", 0.8152, 0.4015, 0.8291]]}, "definitions": "The barrier for holes is the channel's valence edge less the insulator's, and that for electrons is the insulator's conduction edge less the channel's. By our own rule, the glass's valence edge passes over one filled level for every 20 anions, which in oxides usually puts it 0.2 to 0.7 eV under the highest, and with nitrogen can put it further. Its conduction edge passes over up to as many empty levels that are spread over fewer than ten atoms.", "run_times": ["r²SCAN and HSE06 on the channel's crystal in our DFT code (4 atoms): 11 s on 16 vCPUs (Intel Xeon).", "melt, quench and vibrations of the glass with PET-MAD, 6 runs (111 atoms): 988 to 1,583 s each on 4 vCPUs (AMD EPYC, Intel Xeon).", "r²SCAN relaxation of the glass in our DFT code, 6 runs (111 atoms): 301 to 772 s each on 16 vCPUs (Intel Xeon).", "levels of the glass in our DFT code, once with HSE06 and twice with dielectric-dependent PBE0, 6 runs (111 atoms): 330 to 475 s each on 16 vCPUs (Intel Xeon).", "melt and quench of the insulator on the channel with PET-MAD, 10 runs (292 atoms): 829 to 1,209 s each on 16 vCPUs (AMD EPYC, Intel Xeon).", "r²SCAN relaxation of the stack in our DFT code, 10 runs (382 atoms): 463 to 908 s each on 16 vCPUs (Intel Xeon)."]}